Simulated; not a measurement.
{"formula": "MnV5O12", "space_group": "C2", "property": "band gap", "method": {"name": "HSE06, without phonons or spin–orbit coupling", "program": "dft", "known_error": "In our tests on 44 magnetic insulators of 3d metals, HSE06 missed the measured gap, mostly an edge of absorption, by 0.7 eV on average, and was usually too wide."}, "notes": ["The least direct gap is taken within one spin.", "HSE06's band edges were sought on its k-mesh, at points where the ground state's bands lie at or near their edges, and where its own levels pointed to a narrower gap. So a place that symmetry doesn't fix is usually taken from those bands, and is only rough.", "HSE06 can hold up moments and open a false gap in a compound that is really a metal, as many with one d electron or a mixed valence are.", "Coordinates of k are in the reciprocal axes of the conventional cell.", "The remaining notes are on the crystal's structure and ground state.", "r²SCAN+U can choose the wrong magnetic order, or give one to a crystal that really has none."], "structure": {"cell": {"a": 10.031, "b": 9.048, "c": 5.798, "beta": 110.53}, "sites": [["Mn", "2a", 0, -0.0004, 0], ["V", "2b", 0, 0.8233, 0.5], ["V", "4c", 0.2002, 0.4991, 0.4878], ["V", "4c", 0.2039, 0.3204, 0.9957], ["O", "4c", 0.1157, 0.8369, 0.8742], ["O", "4c", 0.1185, 0.9878, 0.4044], ["O", "4c", 0.134, 0.4177, 0.1924], ["O", "4c", 0.1391, 0.671, 0.4728], ["O", "4c", 0.1432, 0.3972, 0.6974], ["O", "4c", 0.1539, 0.1462, 0.9825]], "relaxed_in": "r²SCAN+U (U = 1.7 eV on Mn and 1 eV on V)", "starting_structure": "a calculated one from the Alexandria database"}, "values": {"band_gap_eV": 0.93, "gap_type": "indirect", "valence_top_at": "Γ", "conduction_bottom_at": "near k = (0.54, 0, −0.45)", "least_direct_gap_eV": 1.04, "least_direct_gap_at": "near k = (0.54, 0, −0.45)", "sizes_of_the_largest_moments_within_atomic_spheres_μB": {"Mn": 4.11, "V": 1.9}}, "ground_state": {"method": "r²SCAN+U", "program": "dft", "energy_above_hull_meV_per_atom": 40, "band_gap_eV": 0.35, "magnetic_order": "ferromagnetic"}, "notes_on_the_results": {"notes": ["Both edges belong to the majority spin."]}, "run_times": {"this_property": ["HSE06 single point with band energies (18 atoms, 36 k-points, bands at 6 k-points, spin-polarised): 72 s on 16 vCPUs (AMD EPYC).", "PBEsol+U single point (18 atoms, 12 k-points, spin-polarised): 10 s on 4 vCPUs (AMD EPYC).", "HSE06 single point (18 atoms, 36 k-points, spin-polarised): 53 s on 16 vCPUs (AMD EPYC).", "Together these used 34 vCPU-minutes."]}}